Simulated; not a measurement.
{"material": "monolayer PdSe₂ on TaS₂", "family": "contacts to monolayer semiconductors", "design": {"channel": "PdSe2", "contact": "TaS2", "face": null}, "system": "monolayer PdSe₂ on TaS₂", "channel": "PdSe₂", "contact": "TaS₂", "contact_structure": "2H", "contact_face": "(0001)", "method": "One unstrained sheet on a slab of the contact, relaxed in r²SCAN+rVV10 by our DFT code, with 0.1 eV of Gaussian smearing, from a structure that the learned potential PET-MAD had chosen and relaxed. The free sheet's HSE06 band edges, with spin–orbit shifts from r²SCAN in VASP, are placed by the electrostatic potential at the sheet's innermost atoms. The values are the cells' weighted mean.", "check_against_measurements": {"summary": "Against published spectra of 18 monolayers on clean conductors (such as those of Bruix et al.), hole barriers were 0.20 eV off (root mean square, and 0.64 at worst), and the change from one channel to another 0.13 eV off, while three monolayer transistors' electron barriers (Xing et al. and Liu et al.) were 0.16 to 0.63 eV under the calculated ones. The change from one contact to another is much less sure: in those spectra it was 0.23 eV off, no better than predicting no change (0.20), and in devices, mostly of thicker flakes that were calculated as one sheet, it was 0.34 eV off against 0.42, a gain that rests on one laboratory's series, with only 5 of 14 large calculated changes measured at half their size or more. One more measured contact gave no result, as its relaxation didn't settle. A later comparison, with one spectrum each of MoSSe, WSSe, PtTe₂, phosphorene, arsenene and PbI₂ (such as that of Sakano et al.), was worse: their hole barriers were 0.38 eV off (0.73 for phosphorene), and a change of channel 0.41 eV, against 0.73 for predicting none. Beyond those, only the dichalcogenides of Mo and W, PtSe₂, InSe and GaSe were compared. The other properties, the metallic compounds and most of the other contacts weren't.", "properties": {"electron barrier": {"bar": "missed, with an error of 0.23 eV in a change of contact in spectra, against 0.20 for predicting no change, though it met the bar in devices and, over all the spectra, for a change of channel", "least_change_taken_as_resolved": "0.45 eV"}, "hole barrier": {"bar": "missed, with an error of 0.23 eV in a change of contact in spectra, against 0.20 for predicting no change, though it met the bar in devices and, over all the spectra, for a change of channel", "least_change_taken_as_resolved": "0.45 eV"}}, "failed": {"a barrier's change between two contacts, against spectra": "an error in a change of 0.23 eV, against a bar of 0.40 and 0.20 for predicting no change, though it beat that against devices"}}, "limits": "This is an ideal, clean and static contact to an undoped sheet, unlike a metal that is evaporated straight onto one. The free sheet's edges are moved rigidly, which leaves out the contact's screening of the gap and the mixing of their states. Barriers read from transistors can be far lower. Only pure Fe, Co and Ni have spin, and no charge density wave is looked for, though a contact's free top layer can relax into one. The sheet can shift one thin slab's work function by up to about 0.3 eV.", "definitions": "The electron barrier is the sheet's conduction edge less the Fermi level, and the hole barrier the Fermi level less its valence edge. The spacing is between the two facing planes of atoms. The work of separation parts the two without letting either relax.", "free_sheet": {"structure": "pentagonal", "lattice_A": [5.642, 5.847], "ionisation_energy_eV": 5.971, "electron_affinity_eV": 3.726}, "values": {"electron_barrier_eV": 1.783, "hole_barrier_eV": 0.462, "work_function_of_slab_underside_eV": 6.125, "vacuum_level_change_on_adding_sheet_eV": -0.583, "rigid_work_of_separation_J_per_m2": 0.316, "spacing_between_outer_planes_A": 3.015}, "cells": [{"contact_thickness": "2 layers", "contact_strains": [0.0186, 0.0158], "area_A2": 98.95, "weight": 0.298, "values": {"electron_barrier_eV": 1.803, "hole_barrier_eV": 0.442, "work_function_of_slab_underside_eV": 6.168, "vacuum_level_change_on_adding_sheet_eV": -0.619, "rigid_work_of_separation_J_per_m2": 0.307, "spacing_between_outer_planes_A": 3.027}, "largest_force_eV_per_A": 0.033, "structure_from_learned_potential": {"cell_A": [[0.0, 5.847, 0.0], [-16.925, 0.0, 0.0], [0.0, 0.0, 27.811]], "symbols": ["Se", "Se", "Pd", "Pd", "Se", "Se", "Se", "Se", "Pd", "Pd", "Se", "Se", "Se", "Se", "Pd", "Pd", "Se", "Se", "S", "S", "S", "S", "S", "S", "S", "S", "S", "S", "Ta", "Ta", "Ta", "Ta", "Ta", "Ta", "Ta", "Ta", "Ta", "Ta", "S", "S", "S", "S", "S", "S", "S", "S", "S", "S", "S", "S", "S", "S", "S", "S", "S", "S", "S", "S", "Ta", "Ta", "Ta", "Ta", "Ta", "Ta", "Ta", "Ta", "Ta", "Ta", "S", "S", "S", "S", "S", "S", "S", "S", "S", "S"], "positions_A": [[-23.656, 3.447, 20.775], [-22.031, 6.372, 20.774], [-21.43, 4.135, 20.001], [-18.602, 7.051, 20.034], [-20.819, 7.74, 19.267], [-19.197, 4.814, 19.264], [-18.011, 3.445, 20.803], [-16.375, 6.356, 20.811], [-15.792, 4.121, 20.01], [-12.973, 7.042, 20.006], [-15.208, 7.714, 19.256], [-13.559, 4.788, 19.255], [-12.387, 3.431, 20.808], [-10.753, 6.37, 20.795], [-10.162, 4.129, 20.028], [-7.334, 7.057, 20.0], [-9.564, 7.739, 19.258], [-7.942, 4.814, 19.266], [-1.691, 3.049, 16.252], [0.001, 0.128, 16.251], [-5.081, 3.058, 16.247], [-3.382, 0.126, 16.248], [-8.463, 3.049, 16.247], [-6.765, 0.135, 16.247], [-11.846, 3.051, 16.25], [-10.154, 0.125, 16.251], [-15.226, 3.065, 16.233], [-13.544, 0.142, 16.233], [-3.385, 2.082, 14.715], [-1.691, 5.001, 14.712], [-6.768, 2.078, 14.712], [-5.08, 5.001, 14.712], [-10.156, 2.077, 14.712], [-8.462, 5.005, 14.715], [-13.535, 2.086, 14.702], [-11.845, 4.998, 14.714], [-16.928, 2.075, 14.715], [-15.237, 5.009, 14.702], [-1.693, 3.055, 13.178], [-0.004, 0.133, 13.172], [-5.075, 3.052, 13.176], [-3.384, 0.133, 13.18], [-8.462, 3.056, 13.179], [-6.77, 0.129, 13.176], [-11.841, 3.056, 13.171], [-10.153, 0.131, 13.178], [-15.236, 3.052, 13.172], [-13.535, 0.129, 13.172], [-1.692, 0.974, 10.073], [0.0, 3.898, 10.073], [-5.077, 0.974, 10.073], [-3.385, 3.898, 10.073], [-8.462, 0.974, 10.073], [-6.77, 3.898, 10.073], [-11.847, 0.974, 10.073], [-10.155, 3.898, 10.073], [-15.232, 0.974, 10.073], [-13.54, 3.898, 10.073], [-3.385, 1.949, 8.543], [-1.692, 4.872, 8.543], [-6.77, 1.949, 8.543], [-5.077, 4.872, 8.543], [-10.155, 1.949, 8.543], [-8.462, 4.872, 8.543], [-13.54, 1.949, 8.543], [-11.847, 4.872, 8.543], [-16.925, 1.949, 8.543], [-15.232, 4.872, 8.543], [-1.692, 0.974, 7.0], [0.0, 3.898, 7.0], [-5.077, 0.974, 7.0], [-3.385, 3.898, 7.0], [-8.462, 0.974, 7.0], [-6.77, 3.898, 7.0], [-11.847, 0.974, 7.0], [-10.155, 3.898, 7.0], [-15.232, 0.974, 7.0], [-13.54, 3.898, 7.0]]}, "structure_after_dft": {"cell_A": [[0.0, 5.847, 0.0], [-16.925, 0.0, 0.0], [0.0, 0.0, 27.811]], "symbols": ["Se", "Se", "Pd", "Pd", "Se", "Se", "Se", "Se", "Pd", "Pd", "Se", "Se", "Se", "Se", "Pd", "Pd", "Se", "Se", "S", "S", "S", "S", "S", "S", "S", "S", "S", "S", "Ta", "Ta", "Ta", "Ta", "Ta", "Ta", "Ta", "Ta", "Ta", "Ta", "S", "S", "S", "S", "S", "S", "S", "S", "S", "S", "S", "S", "S", "S", "S", "S", "S", "S", "S", "S", "Ta", "Ta", "Ta", "Ta", "Ta", "Ta", "Ta", "Ta", "Ta", "Ta", "S", "S", "S", "S", "S", "S", "S", "S", "S", "S"], "positions_A": [[-23.649, 3.132, 20.755], [-22.042, 6.056, 20.754], [-21.438, 3.832, 19.979], [-18.609, 6.744, 19.971], [-20.831, 7.444, 19.248], [-19.22, 4.518, 19.223], [-18.006, 3.124, 20.733], [-16.395, 6.028, 20.74], [-15.796, 3.806, 19.951], [-12.97, 6.728, 19.955], [-15.199, 7.408, 19.216], [-13.564, 4.485, 19.212], [-12.375, 3.106, 20.746], [-10.762, 6.047, 20.741], [-10.158, 3.82, 19.98], [-7.329, 6.755, 19.98], [-9.55, 7.441, 19.231], [-7.939, 4.521, 19.25], [-1.697, 2.829, 16.22], [-0.003, -0.045, 16.192], [-5.08, 2.876, 16.232], [-3.381, -0.064, 16.179], [-8.473, 2.84, 16.216], [-6.77, -0.023, 16.192], [-11.847, 2.856, 16.231], [-10.158, -0.075, 16.182], [-15.231, 2.882, 16.215], [-13.549, -0.017, 16.175], [-3.41, 1.926, 14.669], [-1.68, 4.768, 14.669], [-6.756, 1.952, 14.663], [-5.105, 4.777, 14.664], [-10.168, 1.919, 14.669], [-8.431, 4.773, 14.667], [-13.548, 1.954, 14.655], [-11.881, 4.777, 14.667], [-16.907, 1.943, 14.667], [-15.226, 4.781, 14.653], [-1.702, 2.843, 13.127], [-0.009, -0.039, 13.153], [-5.072, 2.871, 13.106], [-3.381, -0.052, 13.16], [-8.475, 2.85, 13.121], [-6.778, -0.027, 13.145], [-11.84, 2.861, 13.115], [-10.155, -0.06, 13.164], [-15.239, 2.872, 13.099], [-13.54, -0.025, 13.14], [-1.692, 0.974, 10.136], [0.0, 3.898, 10.136], [-5.077, 0.974, 10.136], [-3.385, 3.898, 10.136], [-8.462, 0.974, 10.136], [-6.77, 3.898, 10.136], [-11.847, 0.974, 10.136], [-10.155, 3.898, 10.136], [-15.232, 0.974, 10.136], [-13.54, 3.898, 10.136], [-3.385, 1.949, 8.604], [-1.692, 4.872, 8.604], [-6.77, 1.949, 8.604], [-5.077, 4.872, 8.604], [-10.155, 1.949, 8.604], [-8.462, 4.872, 8.604], [-13.54, 1.949, 8.604], [-11.847, 4.872, 8.604], [-16.925, 1.949, 8.604], [-15.232, 4.872, 8.604], [-1.692, 0.974, 7.063], [0.0, 3.898, 7.063], [-5.077, 0.974, 7.063], [-3.385, 3.898, 7.063], [-8.462, 0.974, 7.063], [-6.77, 3.898, 7.063], [-11.847, 0.974, 7.063], [-10.155, 3.898, 7.063], [-15.232, 0.974, 7.063], [-13.54, 3.898, 7.063]]}}, {"contact_thickness": "2 layers", "contact_strains": [0.0053, -0.0199], "area_A2": 131.93, "weight": 0.702, "values": {"electron_barrier_eV": 1.774, "hole_barrier_eV": 0.471, "work_function_of_slab_underside_eV": 6.106, "vacuum_level_change_on_adding_sheet_eV": -0.567, "rigid_work_of_separation_J_per_m2": 0.32, "spacing_between_outer_planes_A": 3.009}, "largest_force_eV_per_A": 0.038, "structure_from_learned_potential": {"cell_A": [[5.642, 0.0, 0.0], [0.0, 23.386, 0.0], [0.0, 0.0, 28.221]], "symbols": ["Se", "Se", "Pd", "Pd", "Se", "Se", "Se", "Se", "Pd", "Pd", "Se", "Se", "Se", "Se", "Pd", "Pd", "Se", "Se", "Se", "Se", "Pd", "Pd", "Se", "Se", "S", "S", "S", "S", "S", "S", "S", "S", "S", "S", "S", "S", "S", "S", "Ta", "Ta", "Ta", "Ta", "Ta", "Ta", "Ta", "Ta", "Ta", "Ta", "Ta", "Ta", "Ta", "Ta", "S", "S", "S", "S", "S", "S", "S", "S", "S", "S", "S", "S", "S", "S", "S", "S", "S", "S", "S", "S", "S", "S", "S", "S", "S", "S", "S", "S", "Ta", "Ta", "Ta", "Ta", "Ta", "Ta", "Ta", "Ta", "Ta", "Ta", "Ta", "Ta", "Ta", "Ta", "S", "S", "S", "S", "S", "S", "S", "S", "S", "S", "S", "S", "S", "S"], "positions_A": [[4.916, 6.337, 20.896], [6.55, 9.244, 20.751], [7.136, 6.977, 20.058], [9.97, 9.906, 19.941], [7.747, 10.593, 19.206], [9.367, 7.616, 19.287], [4.917, 12.15, 20.706], [6.548, 15.058, 20.807], [7.141, 12.85, 19.946], [9.965, 15.786, 20.081], [7.744, 16.53, 19.386], [9.36, 13.57, 19.226], [4.915, 17.967, 21.012], [6.531, 20.91, 21.192], [7.133, 18.711, 20.294], [9.957, 21.628, 20.431], [7.718, 22.296, 19.683], [9.362, 19.43, 19.582], [4.914, 23.868, 21.221], [6.533, 26.812, 21.086], [7.127, 24.541, 20.405], [9.958, 27.445, 20.244], [7.722, 28.064, 19.455], [9.368, 25.16, 19.625], [2.931, 1.702, 16.443], [0.119, 0.014, 16.473], [2.95, 5.057, 16.4], [0.122, 3.372, 16.445], [2.925, 8.389, 16.347], [0.122, 6.718, 16.392], [2.942, 11.7, 16.335], [0.114, 10.04, 16.352], [2.934, 15.018, 16.367], [0.126, 13.36, 16.362], [2.935, 18.351, 16.421], [0.115, 16.689, 16.405], [2.95, 21.716, 16.455], [0.125, 20.039, 16.457], [2.002, 3.359, 14.874], [4.839, 1.68, 14.901], [1.998, 6.691, 14.818], [4.843, 5.023, 14.852], [1.991, 10.039, 14.776], [4.83, 8.361, 14.805], [1.998, 13.369, 14.786], [4.835, 11.705, 14.787], [1.998, 16.711, 14.834], [4.832, 15.038, 14.819], [2.006, 20.052, 14.888], [4.836, 18.383, 14.872], [2.005, 23.392, 14.905], [4.843, 21.722, 14.903], [2.947, 1.671, 13.335], [0.124, 0.01, 13.34], [2.942, 5.003, 13.289], [0.119, 3.333, 13.312], [2.934, 8.35, 13.242], [0.11, 6.676, 13.26], [2.935, 11.708, 13.224], [0.104, 10.027, 13.226], [2.937, 15.064, 13.255], [0.108, 13.388, 13.234], [2.943, 18.406, 13.306], [0.112, 16.736, 13.279], [2.947, 21.733, 13.339], [0.122, 20.069, 13.324], [0.94, 1.67, 10.126], [3.761, 0.0, 10.126], [0.94, 5.011, 10.126], [3.761, 3.341, 10.126], [0.94, 8.352, 10.126], [3.761, 6.682, 10.126], [0.94, 11.693, 10.126], [3.761, 10.023, 10.126], [0.94, 15.034, 10.126], [3.761, 13.364, 10.126], [0.94, 18.375, 10.126], [3.761, 16.704, 10.126], [0.94, 21.716, 10.126], [3.761, 20.045, 10.126], [1.88, 3.341, 8.568], [4.701, 1.67, 8.568], [1.88, 6.682, 8.568], [4.701, 5.011, 8.568], [1.88, 10.023, 8.568], [4.701, 8.352, 8.568], [1.88, 13.364, 8.568], [4.701, 11.693, 8.568], [1.88, 16.704, 8.568], [4.701, 15.034, 8.568], [1.88, 20.045, 8.568], [4.701, 18.375, 8.568], [1.88, 23.386, 8.568], [4.701, 21.716, 8.568], [0.94, 1.67, 7.0], [3.761, 0.0, 7.0], [0.94, 5.011, 7.0], [3.761, 3.341, 7.0], [0.94, 8.352, 7.0], [3.761, 6.682, 7.0], [0.94, 11.693, 7.0], [3.761, 10.023, 7.0], [0.94, 15.034, 7.0], [3.761, 13.364, 7.0], [0.94, 18.375, 7.0], [3.761, 16.704, 7.0], [0.94, 21.716, 7.0], [3.761, 20.045, 7.0]]}, "structure_after_dft": {"cell_A": [[5.642, 0.0, 0.0], [0.0, 23.386, 0.0], [0.0, 0.0, 28.221]], "symbols": ["Se", "Se", "Pd", "Pd", "Se", "Se", "Se", "Se", "Pd", "Pd", "Se", "Se", "Se", "Se", "Pd", "Pd", "Se", "Se", "Se", "Se", "Pd", "Pd", "Se", "Se", "S", "S", "S", "S", "S", "S", "S", "S", "S", "S", "S", "S", "S", "S", "Ta", "Ta", "Ta", "Ta", "Ta", "Ta", "Ta", "Ta", "Ta", "Ta", "Ta", "Ta", "Ta", "Ta", "S", "S", "S", "S", "S", "S", "S", "S", "S", "S", "S", "S", "S", "S", "S", "S", "S", "S", "S", "S", "S", "S", "S", "S", "S", "S", "S", "S", "Ta", "Ta", "Ta", "Ta", "Ta", "Ta", "Ta", "Ta", "Ta", "Ta", "Ta", "Ta", "Ta", "Ta", "S", "S", "S", "S", "S", "S", "S", "S", "S", "S", "S", "S", "S", "S"], "positions_A": [[4.927, 6.316, 20.817], [6.529, 9.212, 20.655], [7.136, 6.957, 19.979], [9.962, 9.885, 19.833], [7.739, 10.576, 19.112], [9.361, 7.603, 19.208], [4.924, 12.118, 20.579], [6.532, 15.026, 20.676], [7.137, 12.828, 19.831], [9.964, 15.77, 19.953], [7.748, 16.528, 19.273], [9.346, 13.565, 19.122], [4.931, 17.938, 20.869], [6.523, 20.872, 21.086], [7.138, 18.698, 20.169], [9.963, 21.62, 20.346], [7.732, 22.308, 19.618], [9.357, 19.446, 19.477], [4.933, 23.837, 21.157], [6.522, 26.788, 21.033], [7.135, 24.531, 20.351], [9.959, 27.434, 20.186], [7.723, 28.053, 19.403], [9.371, 25.163, 19.581], [2.893, 1.699, 16.366], [0.07, 0.012, 16.424], [2.919, 5.056, 16.323], [0.072, 3.367, 16.402], [2.9, 8.392, 16.271], [0.076, 6.717, 16.356], [2.916, 11.7, 16.25], [0.066, 10.04, 16.315], [2.909, 15.017, 16.276], [0.083, 13.36, 16.317], [2.899, 18.344, 16.329], [0.066, 16.689, 16.354], [2.915, 21.709, 16.37], [0.076, 20.031, 16.403], [1.934, 3.367, 14.81], [4.819, 1.68, 14.838], [1.928, 6.693, 14.758], [4.84, 5.024, 14.791], [1.923, 10.038, 14.712], [4.83, 8.362, 14.746], [1.93, 13.369, 14.717], [4.836, 11.704, 14.721], [1.927, 16.701, 14.756], [4.833, 15.037, 14.747], [1.937, 20.052, 14.815], [4.822, 18.382, 14.798], [1.938, 23.386, 14.837], [4.831, 21.722, 14.835], [2.909, 1.673, 13.29], [0.076, 0.01, 13.268], [2.918, 5.007, 13.246], [0.071, 3.33, 13.242], [2.908, 8.349, 13.203], [0.066, 6.674, 13.19], [2.911, 11.702, 13.179], [0.057, 10.021, 13.153], [2.912, 15.054, 13.201], [0.064, 13.381, 13.152], [2.908, 18.398, 13.25], [0.062, 16.732, 13.196], [2.918, 21.73, 13.285], [0.075, 20.065, 13.245], [0.94, 1.67, 10.247], [3.761, 0.0, 10.247], [0.94, 5.011, 10.247], [3.761, 3.341, 10.247], [0.94, 8.352, 10.247], [3.761, 6.682, 10.247], [0.94, 11.693, 10.247], [3.761, 10.023, 10.247], [0.94, 15.034, 10.247], [3.761, 13.364, 10.247], [0.94, 18.375, 10.247], [3.761, 16.704, 10.247], [0.94, 21.716, 10.247], [3.761, 20.045, 10.247], [1.88, 3.341, 8.69], [4.701, 1.67, 8.69], [1.88, 6.682, 8.69], [4.701, 5.011, 8.69], [1.88, 10.023, 8.69], [4.701, 8.352, 8.69], [1.88, 13.364, 8.69], [4.701, 11.693, 8.69], [1.88, 16.704, 8.69], [4.701, 15.034, 8.69], [1.88, 20.045, 8.69], [4.701, 18.375, 8.69], [1.88, 23.386, 8.69], [4.701, 21.716, 8.69], [0.94, 1.67, 7.126], [3.761, 0.0, 7.126], [0.94, 5.011, 7.126], [3.761, 3.341, 7.126], [0.94, 8.352, 7.126], [3.761, 6.682, 7.126], [0.94, 11.693, 7.126], [3.761, 10.023, 7.126], [0.94, 15.034, 7.126], [3.761, 13.364, 7.126], [0.94, 18.375, 7.126], [3.761, 16.704, 7.126], [0.94, 21.716, 7.126], [3.761, 20.045, 7.126]]}}], "notes_on_the_results": {"notes": ["in the second cell, the contact's top layer has distorted, by up to 0.09 Å, as in a charge density wave that fits this cell or by the sheet's pull, while the slab's bottom was held flat, so the barriers and the step in the vacuum level include any change that this makes in the contact", "in the second cell, the atoms of the sheet's lowest plane lie from 2.77 to 3.28 Å over the contact's top plane, and the barriers are means over places that differ by up to 0.02 eV"]}, "run_times": ["starting structure from the learned potential PET-MAD, 2 runs (78 to 108 atoms): 34 to 50 s each on 16 vCPUs (Intel Xeon).", "r²SCAN+rVV10 relaxation in our DFT code (78 atoms): 1,069 s on 16 vCPUs (AMD EPYC).", "r²SCAN+rVV10 single point in our DFT code, 2 runs (78 to 108 atoms): 144 to 210 s each on 60 vCPUs (AMD EPYC, Intel Xeon).", "r²SCAN+rVV10 single points on the whole and its two parts in our DFT code (78 atoms): 184 s on 16 vCPUs (AMD EPYC).", "r²SCAN+rVV10 relaxation in our DFT code (108 atoms): 748 s on 60 vCPUs (Intel Xeon).", "r²SCAN+rVV10 single points on the whole and its two parts in our DFT code (108 atoms): 286 s on 60 vCPUs (Intel Xeon)."]}